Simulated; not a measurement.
{"formula": "MgMn4S8", "space_group": "R-3m", "property": "relaxed structure and formation energy", "method": {"name": "r²SCAN", "program": "dft", "known_error": "On magnetic metals in our tests, it missed measured formation enthalpies by 0.08 eV per atom and volumes by 2% on average. Its competing phases and elements may have used any of our builds. Put on one zero, their energies agreed within 0.13 meV per atom in nine of ten, but about one magnetic run in fifty ended in another state."}, "notes": ["A learned potential took the relaxation's first steps, and DFT finished it. No distortion of lower symmetry was looked for, except any that an order of spins or orbitals brings, so the crystal may be unstable against one.", "The hull is built from a list of measured and predicted phases of these elements, in the same method. Most of those were relaxed by a learned potential and then loosely by DFT, which in a few left the potential's cell as it was.", "In our tests the cohesive energies of 22 transition metals missed by 0.4 eV per atom on average, and a compound carries its elements' errors in proportion.", "The states at the Fermi level are averaged over about 0.1 eV.", "A label such as Mn1 counts that element's sites, in the structure's order.", "The formation energy is relative to hcp Mg, antiferromagnetic δ-Mn (lower in r²SCAN than its usual form) and orthorhombic S₈.", "The relaxed crystal is itself among the listed phases, one from the Materials Project.", "Without a U, r²SCAN can turn an insulating sulfide or selenide with moments into a metal, as r²SCAN did GaV₄S₈ in our tests, though most such metals had no gap in HSE06 either.", "r²SCAN can give a metal moments that are too large, or that the real one lacks, and can choose the wrong order."], "caution": "Some of these results are doubtful; see the notes after them.", "values": {"formation_energy_eV_per_atom": -0.936, "energy_above_hull_meV_per_atom": 35, "cohesive_energy_eV_per_atom": 3.88, "band_gap_eV": 0.0, "states_at_fermi_level_per_eV_per_atom": 0.08, "unenhanced_sommerfeld_coefficient_mJ_per_K2_per_mol_of_atoms": 0.19, "density_g_per_cm3": 3.32, "volume_Å3_per_atom": 19.23, "magnetic_order": "ferrimagnetic", "kind_of_order_is_decided_in_this_method": true, "net_moment_μB_per_formula_unit": 4.08, "dimensions_of_bonding": 3, "is_polar": false, "nearest_neighbours_Å": {"Mn–S": 2.36, "Mg–S": 2.5}, "neighbours": {"Mg": "6 S at 2.50 Å [MgS₆ octahedron, angles 86 to 94°]", "Mn1": "6 S at 2.52 Å [MnS₆ octahedron, angles 81 to 99°]", "Mn2": "6 S (4 at 2.36 and 2 at 2.38 Å) [MnS₆ octahedron, angles 86 to 94°]", "S1": "3 Mn at 2.38 Å", "S2": "3 Mn (2 at 2.36 and 1 at 2.52 Å) and 1 Mg at 2.50 Å"}, "shortest_distances_of_other_pairs_Å": {"Mg–Mn": 3.47, "Mn–Mn": 3.47}, "lowest_mixture_of_other_formulas": [{"formula": "MnS2", "space_group": "P-3m1", "share_of_atoms": 0.692, "formation_energy_eV_per_atom": -0.782, "structure_is_by_analogy": true}, {"formula": "MgS", "space_group": "Fm-3m", "share_of_atoms": 0.154, "formation_energy_eV_per_atom": -1.677, "structure_is_from": "the Materials Project"}, {"formula": "MnS", "space_group": "F-43m", "share_of_atoms": 0.154, "formation_energy_eV_per_atom": -1.12, "structure_is_from": "the Materials Project"}], "energy_above_that_mixture_meV_per_atom": 35}, "structure": {"cell": {"a": 6.949, "c": 17.938}, "sites": [["Mg", "3a", 0, 0, 0], ["Mn", "3b", 0, 0, 0.5], ["Mn", "9e", 0.5, 0, 0], ["S", "6c", 0, 0, 0.2623], ["S", "18h", 0.1576, 0.8424, 0.5924]], "relaxed_in": "r²SCAN", "before_relaxation": {"source": "a calculated one from the Materials Project", "space_group": "R-3m", "cell": {"a": 6.931, "c": 17.15}, "sites": [["Mg", "3a", 0, 0, 0], ["Mn", "3b", 0, 0, 0.5], ["Mn", "9e", 0.5, 0, 0], ["S", "6c", 0, 0, 0.2595], ["S", "18h", 0.1561, 0.8439, 0.5879]]}}, "notes_on_the_results": {"notes": ["Through its 6 S, Mg shares edges with 6 Mn, and corners with 6 Mn. Through its 6 S, Mn1 shares edges with 6 Mn, and corners with 6 Mg. Through its 6 S, Mn2 shares edges with 2 Mg and 6 Mn.", "The MnS in the mixture lies 45 meV per atom below its usual form, which is in space group Fm-3m (COD 9008675).", "Another structure of this formula, one from the Materials Project in space group R-3m too, lies 4 meV per atom below the crystal, which counts as a tie, and has nearly the same volume.", "The Mn ions lie on a symmetry axis and, by a rough count from the net moment, may have their d level partly filled, and no run started from a Jahn–Teller distortion that alternates from ion to ion. So r²SCAN could have missed a gap that needs such a distortion, or an order of the orbitals or charges.", "It has no gap, as the valence and conduction bands overlap, by at least 0.24 eV."]}, "run_times": {"relaxation_and_ground_state": ["The learned potential PET-OMat, first guess at the structure, which DFT may not use (13 atoms): 9 s on 4 vCPUs (Intel Xeon).", "r²SCAN single point (13 atoms, 50 k-points, spin-polarised): 8 s on 4 vCPUs (AMD EPYC).", "r²SCAN single point, 13 runs (spin-polarised): from 6 s (13 atoms, 6×6×6 k-mesh, light settings) to 28 s (26 atoms, 196 k-points) on 16 vCPUs (AMD EPYC), summing to 3.2 min.", "r²SCAN relaxation, 3 runs (spin-polarised): from 9 s (13 atoms, 162 k-points, 5 steps) to 17 s (13 atoms, 196 k-points, 7 steps) on 16 vCPUs (AMD EPYC), summing to 41 s.", "r²SCAN single point with band energies, 5 runs (13 atoms, 392 k-points, spin-polarised): from 11 s (bands at 11 k-points) to 22 s (bands at 360 k-points) on 16 vCPUs (AMD EPYC), summing to 79 s.", "Together these used 85 vCPU-minutes."]}}